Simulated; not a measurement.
{"defect": "a dangling bond on Si, backed by two Si and one Ge", "passivant": "OH", "place": "0.6 Å into the Si₀.₅Ge₀.₅ from interface 1, the upper (001) face of Si₀.₅Ge₀.₅ under SiO₂", "stack": "HfO₂/SiO₂ on Si₀.₅Ge₀.₅(001)", "series": ["one dangling bond's passivants (at H104, a dangling bond on Si, backed by two Si and one Ge) in a stack of HfO₂/SiO₂ on Si₀.₅Ge₀.₅(001), by the passivant", "OH on the dangling bonds in a stack of HfO₂/SiO₂ on Si₀.₅Ge₀.₅(001)", "OH, at the dangling bond that H104 leaves in a stack of HfO₂/SiO₂ on Si(001), and in stacks of the same bonding, by the channel's share of Ge"], "model": "The clean cell has 289 atoms and is 10.9 × 10.9 Å in the plane. It repeats 16 Å of Si₀.₅Ge₀.₅, 6 Å of amorphous SiO₂, 10 Å of amorphous HfO₂ and 6 Å of amorphous SiO₂, with no vacuum. The cell is a periodic stack of 16 Å of Si₀.₅Ge₀.₅(001), at Si's r²SCAN lattice in the plane, and 10 Å of amorphous HfO₂, of about 9.5 g/cm³, with 6 Å of amorphous SiO₂ between them on each side. The alloy is ordered, and its outermost plane on each face is all Si. The channel's two faces have 24 Si–O and 4 Si–H bonds, and 2 Si–Si between their own atoms. The film has just enough oxygen to close every shell. The learned potentials NEP89 and PET-MAD melted the film and cooled it over about 160 ps, with restraints that kept the faces' chosen bonds, the layers and a small dipole, and kept it from crystallising. It was chosen from several such quenches for a clean gap and a weak field in the channel, in r²SCAN, as HfO₂/SiO₂ on Si(001), whose elements were then changed. r²SCAN made and undid 12 defects in it, to let it settle, and relaxed its atoms and its period. A real interface has many local structures, and this is only one model.", "method": "Plane-wave PAW DFT in our DFT code, with waves that fade out about a cutoff of 510 eV and end at 561, the one k-point (¼, ¼, ¼) and 0.01 eV of Gaussian smearing. The meta-GGA r²SCAN and the screened hybrid HSE06 each relaxed all the atoms, at a fixed lattice. The learned potential PET-MAD, which knows no charge, relaxed 11 starts of the bare defect and 50 with the passivant, and proposed their forms. Rough neutral single points, and then the relaxed states' orbitals, suggested which charges could be stable with the Fermi level between about -1.6 and 2.5 eV on HSE06's scale below. No charge past ±4 was tried, nor past ±2 in a cell that differs from the clean one only by an O atom or an added H. r²SCAN relaxed the likeliest forms, and any that were built by rule, with the charge +1, 0 or −1 when bare and 0 with the passivant. In each charge that the passivated one held, it also relaxed any new form among the lowest two that another learned potential found from those forms and 32 or more distortions. For the passivated defect that search had two rounds, whose starts and forms are counted together, repeats included. The second had more and other distortions, and handed up to twice as many forms to r²SCAN. HSE06 relaxed the lowest of them, and further starts. Each charge's lowest state was then solved again with a free spin and a search for lower electronic states. A charge counts only if it stays at the defect, and its periodic images are removed by this study's own solution of Komsa and Pasquarello's model for layered dielectrics. The single points are only of the charges that HSE06 holds. So small a cell can't show a shallow level. A layer's band edges are calculated apart, in the same functional on a k-mesh, and lined up by the potential at its inner atoms. They are the bulk material's, and lack a thin layer's confinement, though a monolayer's are those of the lone sheet. A crystal's have r²SCAN's shift from spin–orbit coupling, which nothing else has, and a glass's lie in the tails of its bands. No energy has vibrations or temperature.", "known_errors": "Against 10 measured activation energies of H₂'s reaction with dangling bonds and of the H's loss, with zero-point terms, HSE06 was 0.35 eV off on average (16% of their size). That missed our marks, but beat predicting no change between like cases. The others' mean misses were: HISS 0.36 eV (17%), r²SCAN 0.39 eV (18%). At the Si and Ge of a channel, its barriers counted from H₂ in the gas were on average 0.33 eV too low (21%), and its energies to free an H atom 0.48 eV too high (18%). Some of the measured barriers count from H₂ dissolved in the oxide, which could move that first error by 0.1 eV (6%) either way. Those are all in Si, SiGe, SiC or SiO₂, and no other material's, passivant's or step's energy was checked. r²SCAN's anharmonic X–H stretches were on average 2.6% from 12 measured ones, some of them on free surfaces. That failed our check, as it did no better between like cases than predicting no change. Against 10 measured levels of dangling bonds at Si and SiC under SiO₂, HSE06 was 0.58 eV off on average (28% of the gap). That failed our check, as it did no better between like cases than predicting no change. On Si its +1/0 levels were on average 0.31 eV too low (28%), and its 0/−1 levels 0.13 eV too high (12%). On SiC those of a C adatom over a second-layer C, which may not be the measured centre, were 2.01 eV too high (62%). Against 46 measured levels of main-group defects in bulk crystals, placed in the middle of such stacks' channels, HSE06 gave a value for 43, and was 0.13 eV off on average (7% of the gap). That missed our marks, but beat predicting no change between like cases. Against 24 measured levels of transition metals placed likewise, HSE06 was 0.18 eV off on average (13% of the gap). That passed our check. Against 9 measured levels in insulators, which are less surely assigned, HSE06 gave a value for 7, and was 0.54 eV off on average (8% of the insulator's calculated gap), mostly too low. That missed our marks, but beat predicting no change between like cases. Against 36 measured valence offsets at insulators, HSE06 was 0.73 eV off on average (36% of their size), mostly too low. That missed our marks, but beat predicting no change between like cases. HSE06's isotropic hyperfine couplings were a median of 22% from 9 measured ones. That missed our marks, but beat predicting no change between like cases. This stack's HSE06 barrier for holes from amorphous HfO₂ into amorphous SiO₂, as a mean over its interfaces, is 0.54 eV (53%) under the median of 2 laboratories' measurements. This stack's HSE06 barrier for electrons from Si₀.₅Ge₀.₅ into amorphous SiO₂, as a mean over its interfaces, is 0.75 eV (24%) under one laboratory's measurement. A 4×4 k-mesh moved r²SCAN's formation energies of seven defects by up to 0.03 eV (about 1%) in a stack on Si that is 12 Å wide, and a Si vacancy's by 0.18 eV (about 5%) in one of 11 Å. The search for forms had one round unless the method says two, and it can miss a lower one, above all in a glass. After one round, a harder search put some charge over 0.1 eV lower in r²SCAN in 18 of 70 random defects, by 0.55 eV on average (19% of those formation energies) and up to 1.3. After two, a third round did so in 8 of 50 others, by 0.47 eV on average (23% of those formation energies) and up to 1.0. A state with fewer than two unpaired electrons had our DFT code's light search for lower electronic states, and its standard one lowered none of 180 such states. In 139 defects, VASP's r²SCAN levels on the same structures differed by 0.02 eV on average (0.8% of the first layer's HSE06 gap). In 73 cases drawn at random, a wider search from another seed found a passivated form over 0.1 eV lower in r²SCAN for 21, by up to 3.44 eV (74% of its binding energy). In 69 cases, VASP's r²SCAN binding energy on the same structures differed by 0.03 eV on average (0.5%).", "notes": ["The stack was built round an H atom at this site, so a larger passivant may have less room than one that was there as the insulator grew.", "In each charge the search preferred forms in which the passivant stays as a cap on that atom. One with other bonds can be lower.", "Bare: At a level outside the gap of Si₀.₅Ge₀.₅, one of the two charges would in time give its carrier to those bands. It stays at the defect here, since this thin cell's gap is wider or its own atoms hold it.", "With the passivant: No other charge was run, as no form had an orbital at the defect that could take one in that range. This cell can't show a shallow level.", "With the passivant: The defect may have further levels in its own layer's wider gap, since a charge whose orbital lies in the bands of Si₀.₅Ge₀.₅ can't be kept on it here.", "With the passivant: In charge 0 it lies 0.7 Å into the amorphous SiO₂ from interface 1, the upper (001) face of Si₀.₅Ge₀.₅ under SiO₂.", "Bare: In a separate study of the same states, a cell of twice the area moved HSE06's level +1/0 by -0.11 eV (14% of the gap). So the levels aren't converged to better than that."], "conventions": "Edges, levels and orbitals count from each functional's own valence edge of Si₀.₅Ge₀.₅, where that layer comes nearest to the bare defect. A built-in field makes that edge vary with depth, which moves any energy that changes the charge. A binding energy is what it takes to remove the passivant, and a reaction energy is negative where passivation gives energy off. An energy at an edge or at mid-gap has the Fermi level there in Si₀.₅Ge₀.₅, and each defect in its lowest held charge. Atoms keep their numbers in the clean stack, added ones follow those, and z runs across the layers. Each near atom is at its periodic image nearest the defect, so a bond may cross the cell's edge. An IAO charge is an atom's charge in our DFT code's intrinsic atomic orbitals.", "band_edges_eV": {"HSE06": {"Si₀.₅Ge₀.₅": {"valence": 0.0, "conduction": 0.74}, "amorphous SiO₂": {"valence": -4.49, "conduction": 2.98}, "amorphous HfO₂": {"valence": -3.71, "conduction": 1.85}}, "HISS": {"Si₀.₅Ge₀.₅": {"valence": 0.0, "conduction": 0.98}, "amorphous SiO₂": {"valence": -5.02, "conduction": 3.53}, "amorphous HfO₂": {"valence": -4.18, "conduction": 2.18}}, "TASK": {"Si₀.₅Ge₀.₅": {"valence": 0.0, "conduction": 0.72}, "amorphous SiO₂": {"valence": -4.26, "conduction": 4.24}, "amorphous HfO₂": {"valence": -3.42, "conduction": 1.9}}, "r²SCAN": {"Si₀.₅Ge₀.₅": {"valence": 0.0, "conduction": 0.42}, "amorphous SiO₂": {"valence": -3.86, "conduction": 2.5}, "amorphous HfO₂": {"valence": -3.15, "conduction": 1.29}}, "G₀W₀ from HSE06, in the bulk crystal, on HSE06's scale, with no like correction to the defect's levels": {"known_error": "G₀W₀'s edges aren't shown to be better than the hybrids'. It has no vertex terms or vibrations, its gap of Si is 1.41 eV, or 26% over the 1.12 measured at room temperature, and a start from r²SCAN made seven crystals' gaps 6 to 15% narrower.", "Si₀.₅Ge₀.₅": {"valence": -0.55, "conduction": 0.43}}}, "binding_energy_eV": {"against a free OH radical": {"with both in charge 0": {"HSE06": 4.66, "HISS": 4.73, "r²SCAN": 4.72}, "at the valence edge": {"HSE06": 4.66, "HISS": 4.73, "r²SCAN": 4.72}, "at mid-gap": {"HSE06": 4.59, "HISS": 4.73, "r²SCAN": 4.6}, "at the conduction edge": {"HSE06": 4.22, "HISS": 4.36, "r²SCAN": 4.4}}}, "reaction_energy_at_mid-gap_eV": {"exchanging atoms with O₂ molecules and H₂ molecules": {"HSE06": -4.2, "HISS": -4.5, "r²SCAN": -4.15}, "from H₂O, giving off 1/2 H₂": {"HSE06": -1.59, "HISS": -1.74, "r²SCAN": -1.67}}, "effect on the gap of Si₀.₅Ge₀.₅": {"bare, it has a deep level in the gap; with the passivant, it is neutral across the gap": ["HSE06", "HISS", "r²SCAN"]}, "lowest_held_charges_as_the_Fermi_level_rises_through_that_gap": {"bare": {"HSE06": ["0", "−1"], "HISS": ["0", "−1"], "TASK": ["0", "−1"], "r²SCAN": ["0", "−1"]}, "passivated": {"HSE06": ["0"], "HISS": ["0"], "r²SCAN": ["0"]}}, "charge_transition_levels_eV": {"bare": {"0/−1": {"HSE06": 0.3, "HISS": 0.61, "TASK": 0.07, "r²SCAN": 0.1}}, "passivated": "No deep level was found."}, "agreement_of_the_functionals": {"spread_of_the_binding_energy_at_mid-gap": "0.14 eV, or 3% of HSE06's binding energy", "all_give_the_reaction_with_the_elements_one_sign": true, "all_give_one_effect_on_the_gap": true}, "bare_at_mid-gap_in_HSE06": [{"charge": "−1", "net_spin_moment_mu_B": 0, "atoms": [{"atom": "Si93", "bonds_angstrom": {"Si82": 2.402, "Si92": 2.444, "Ge87": 2.456}, "bond_angles_degrees": [96.1, 98.8, 101.4], "iao_charge": -0.27, "iao_charge_in_the_clean_stack": 0.09}], "largest_move_of_a_host_atom_angstrom": {"within 5 Å": 0.37, "beyond": 0.04}, "localised_orbitals": [{"eV": -0.15, "spin": "both", "filling": 1.0, "share_on_the_near_atoms": 0.61, "largest_shares": {"Si93": 0.32, "Si92": 0.06}}], "included_correction_for_periodic_images_eV": -0.05}], "passivated_in_HSE06": [{"charge": "0", "net_spin_moment_mu_B": 0, "atoms": [{"atom": "O290", "bonds_angstrom": {"H291": 0.959, "Si93": 1.647}, "bond_angles_degrees": [120.8], "iao_charge": -0.83}, {"atom": "H291", "bonds_angstrom": {"O290": 0.959}, "iao_charge": 0.41}, {"atom": "Si93", "bonds_angstrom": {"O290": 1.647, "Si82": 2.382, "Ge87": 2.419, "Si92": 2.439}, "bond_angles_degrees": [104.3, 104.4, 107.4, 110.3, 114.2, 115.7], "iao_charge": 0.59, "iao_charge_in_the_clean_stack": 0.09}], "new_bonds_angstrom": {"Si93–O290": 1.65, "O290–H291": 0.96}, "largest_move_of_a_host_atom_angstrom": {"within 5 Å": 0.06, "beyond": 0.02}, "included_correction_for_periodic_images_eV": 0.0, "near_atoms_angstrom": {"O290": [-0.21, -0.01, 0.42], "H291": [0.58, 0.43, 0.74], "Si93": [-0.38, -0.42, -1.16], "Ge87": [1.6, -1.32, -2.22], "Si82": [-1.18, 1.35, -2.54], "Si92": [-2.18, -2.06, -1.18], "O105": [2.69, 2.28, 0.12], "O289": [2.05, 1.5, 2.54], "O103": [-2.94, -2.16, 0.3], "O201": [1.26, -0.77, 3.59], "Si90": [-2.8, 2.54, -1.34], "O120": [-2.76, 1.94, 2.18], "Si251": [2.44, 2.77, 1.63], "O220": [1.05, 3.59, 1.6], "O98": [-3.87, 1.44, -0.8], "O214": [-3.46, -0.6, 2.34], "Si138": [2.12, 0.59, 3.86], "Ge79": [0.22, -2.67, -3.79], "Ge84": [-1.23, -3.98, -2.32], "Si74": [-2.51, 0.13, -4.06], "Ge83": [-3.82, -1.24, -2.67]}}], "hydrogen's_vibrations_in_r²SCAN": {"charge": "0", "stretches_with_only_that_bond's_atoms_moving_per_cm": [{"bond": "O290–H291", "length_angstrom": 0.962, "with_H": {"harmonic": 3805, "anharmonic_fundamental": 3630}, "with_D": {"harmonic": 2770, "anharmonic_fundamental": 2677}}]}, "higher_forms_with_the_passivant": {"charge 0": {"r²SCAN": [{"eV_higher": 0.06, "net_spin_moment_mu_B": 0, "new_bonds_angstrom": {"Si93–O290": 1.65, "O290–H291": 0.96}}]}}, "run_times": ["r²SCAN relaxation in our DFT code, 6 runs (288 to 289 atoms): 192 to 553 s each on 16 vCPUs (AMD EPYC, Intel Xeon).", "search of the defect's forms with the learned potential PET-MAD, 3 runs (288 to 290 atoms): 235 to 388 s each on 16 vCPUs (AMD EPYC, Intel Xeon).", "r²SCAN single point with a search for lower states in our DFT code, 4 runs (288 to 289 atoms): 264 to 797 s each on 32 vCPUs (AMD EPYC, Intel Xeon).", "r²SCAN rough single points on the proposed forms in our DFT code, 3 runs (288 to 290 atoms): 100 to 407 s each on 16 vCPUs (Intel Xeon, Intel Xeon Platinum 8488C).", "r²SCAN relaxation in our DFT code, 4 runs (288 atoms): 253 to 368 s each on 32 vCPUs (AMD EPYC, Intel Xeon).", "HSE06 relaxation in our DFT code, 5 runs (288 to 289 atoms): 24 to 46 s each on one H200.", "HSE06 single point with a search for lower states in our DFT code, 4 runs (288 to 289 atoms): 78 to 85 s each on one H200.", "HISS single point with a search for lower states in our DFT code, 4 runs (288 to 289 atoms): 91 to 114 s each on one H200.", "TASK single point with a search for lower states in our DFT code, 4 runs (288 to 289 atoms): 223 to 1,117 s each on 32 vCPUs (AMD EPYC, Intel Xeon).", "r²SCAN relaxation in our DFT code, 5 runs (290 atoms): 17 to 28 s each on one H100.", "relaxations with a learned potential, and not DFT, 2 runs (290 atoms): 7 to 19 s each on one shared H100.", "r²SCAN single point with a search for lower states in our DFT code (290 atoms): 23 s on one H100.", "HSE06 relaxation in our DFT code (290 atoms): 27 s on one H100.", "HSE06 single point with a search for lower states in our DFT code (290 atoms): 84 s on one H100.", "HISS single point with a search for lower states in our DFT code (290 atoms): 125 s on one H100.", "r²SCAN displacements of hydrogen in our DFT code (290 atoms): 1,106 s on 16 vCPUs (AMD EPYC 9755)."]}